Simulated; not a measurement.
{"formula": "CoO", "space_group": "Fm-3m", "property": "relaxed structure and ground state", "method": {"name": "r²SCAN", "program": "ABINIT 10.8.3", "in_general": "The crystal is relaxed with density functional theory in ABINIT, a plane-wave PAW code, using r²SCAN, a meta-GGA functional, with spin. DFT starts from a learned potential's guess (PET-MAD or PET-OMat) where that lies near the starting structure, and from the starting structure too where the guess goes far. A few collinear magnetic orders are tried wherever a moment survives, and the relaxation keeps the starting symmetry unless such an order lowers it. All this is at 0 K, for perfectly ordered crystals, without zero-point energy, spin–orbit coupling, a Hubbard U or long-range dispersion forces. ABINIT's PAW files are the JTH set, which was made with PBE.", "caveats": ["With this program's PAW files, the formation energies of some oxides, nitrides and fluorides lay 0.04 to 0.07 eV per atom from another program's in tests."]}, "caution": "Some of these results are doubtful; see the notes after them.", "structure": {"cell": {"a": 4.232}, "sites": [["Co", "4a", 0, 0, 0], ["O", "4b", 0.5, 0.5, 0.5]], "relaxed_in": "r²SCAN", "starting_structure": "a measured one from the Crystallography Open Database", "before_relaxation": {"space_group": "Fm-3m", "cell": {"a": 4.263}, "sites": [["Co", "4a", 0, 0, 0], ["O", "4b", 0.5, 0.5, 0.5]]}}, "values": {"volume_Å3_per_atom": 9.48, "density_g_per_cm3": 6.56, "formation_energy_eV_per_atom": -1.079, "band_gap_eV": 0.83, "least_direct_gap_eV": 1.35, "magnetic_order": "antiferromagnetic", "net_spin_moment_μB_per_formula_unit": 0.0, "largest_atomic_spin_moment_μB": 2.51}, "measured": ["Measured at an unlisted temperature: a = 4.263 Å (Sasaki et al., Proceedings of the Japan Academy Series B, 1979; COD 1533087). The relaxed volume is 2.2% smaller."], "notes_on_the_results": {"notes": ["Relaxed CoO: space group Fm-3m, 2 atoms in the primitive cell, 9.48 Å³ per atom, 6.56 g/cm³", "Neighbours: Co has 6 O at 2.12 Å [CoO₆ octahedron]. O has 6 Co at 2.12 Å. The shortest Co–Co distance is 2.99 Å.", "Formation energy: −1.079 eV per atom, from ferromagnetic fcc Co (space group Fm-3m, lower in r²SCAN than its usual form) and O₂ molecules.", "Magnetism: antiferromagnetic, with no net moment. Spins are opposed in half of the Co–Co pairs at 2.99 Å and in all at 4.23 Å. The spins form alternating (111) layers, 2.4 Å apart. The pairs that O bridges at over 140° are Co–O–Co at 4.23 Å (180°), all opposed. The moments within atomic spheres, whose radii are about 0.4 of each atom's shortest bond and so grow with it, are Co ±2.51 μB.", "This is the lowest state found from 17 collinear starts (two more did not converge). On one structure close to the final one, rougher runs with fewer k-points give the states these energies in meV per Co, by the share of Co–Co pairs that are opposed: this order (half at 2.99 Å and all at 4.23 Å), −35; 2/3 at 2.99 Å and none at 4.23 Å, −10.1; parallel, 0. With each relaxed and with the full k-points, this state lies 214 meV per Co below parallel spins.", "The starting symmetry leaves electrons in a partly filled degenerate level, so strains that split it were tried too, and led to this state. Parallel spins weren't found with it split alike, so the difference between the two isn't a coupling of spins alone, and isn't counted as one.", "That distortion strains the crystal by up to 0.4%, which is averaged out in the structure above.", "Parallel spins lie far closer to this order in the list, so they have a lower state than the one that was relaxed. The final difference is then too large for a coupling of the spins, and isn't counted as one.", "Band gap (r²SCAN): 0.83 eV, indirect. The least direct gap is 1.35 eV. That is in the zone of the magnetic cell, which is twice as large as the crystal's primitive cell and folds its bands."]}, "run_times": {"this_calculation": ["ABINIT, r²SCAN single point, 26 runs: from 39 s (2 atoms, 9×9×9 k-mesh, light settings) to 73 min (4 atoms, 500 k-points, spin-polarised) on 16 vCPUs, summing to 3.7 h.", "The learned potential PET-OMat, finite-difference Hessian to precondition DFT's relaxation, 13 runs: from 7 s (8 atoms) to 25 s (2 atoms) on 4 vCPUs, summing to 2.2 min.", "ABINIT, r²SCAN relaxation, 9 runs (spin-polarised): from 2.4 min (2 atoms, 18×18×18 k-mesh, 1 step) to 4.4 h (2 atoms, 2,400 k-points, 21 steps) on 16 vCPUs, summing to 8.0 h.", "ABINIT, r²SCAN single point, with its SCF unconverged, 6 runs (spin-polarised, light settings): from 48 min (4 atoms, 432 k-points) to 1.9 h (8 atoms, 256 k-points) on 16 vCPUs (AMD EPYC), summing to 7.0 h.", "ABINIT, check of an input that wasn't run, unfinished, 3 runs: 1 to 2 s each on 16 vCPUs (AMD EPYC), summing to 5 s.", "ABINIT, r²SCAN relaxation, unconverged, 4 runs (8 atoms, spin-polarised, 26 steps): from 2.8 h (240 k-points) to 4.4 h (280 k-points) on 16 vCPUs, summing to 13 h.", "ABINIT, r²SCAN single point with band energies, 2 runs (4 atoms, 500 k-points, spin-polarised): 18 min (bands at 796 k-points) and 1.7 h (bands at 836 k-points) on 16 vCPUs (AMD EPYC).", "Together these used 548 vCPU-hours."]}}